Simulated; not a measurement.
{"molecule": "YEt2(OH)", "what": "The cross section and rate for the ionisation of diethyl(hydroxo)yttrium by electrons, with its polarisability, in the gas", "formula": "C4H11OY", "ligands": {"Et": "ethyl", "OH": "hydroxo"}, "about": "Each species is calculated as one molecule in vacuum, in its lowest form found. Molecules are chosen to fill series, and some have never been made.", "note": "YEt2(OH) has 2 further Y–C contacts at a bonding distance (2.73 Å) and 2 further Y–H contacts at a bonding distance (2.36 Å).", "series": ["The ions of MEt2(OH), in the gas", "The ions of Y(OH)X2, in the gas", "The ions of YEt2X, in the gas", "The ions of YEt₃₋ₙ(OH)ₙ, in the gas"], "method": {"structure": "The lowest form found of the neutral, a singlet, from starts that the learned potential OrbMol-v2 proposed. It was relaxed in ωB97X-D3(BJ), in PySCF.", "cross_section": "The binary-encounter-Bethe (BEB) model of Kim and Rudd (Phys. Rev. A 50, 3954), a formula with no fitted constant, on the binding and kinetic energies of Hartree–Fock orbitals from PySCF 2.15.1. Those are in def2-TZVP. The level with the largest share (100%) of the orbital that ωB97X-D3(BJ)'s ion lacks is moved to ωB97M-V's vertical ionisation energy, as is any that lies above that, and the others keep Hartree–Fock's energies, which are often too deep. The rates depend strongly on those levels, so they're rougher than the peak. It's the total over all the ions that a collision gives, but leaves out excitation followed by autoionisation. Orbitals of like energies are listed together. Atoms beyond Ne have that basis uncontracted, and SBKJC core potentials, after Huo and Kim (Chem. Phys. Lett. 319, 576). Ionisation from those cores is left out.", "on_G₀W₀'s_levels": "The same sum, on ωB97X-D3(BJ)'s orbitals in that basis, with their binding energies from PySCF's G₀W₀ (density-fitted, by analytic continuation), and with no level moved. Each estimates a band of the photoelectron spectrum, without spin–orbit coupling, though beyond about 20 eV a real band often breaks up into satellites. Levels that DFT puts deeper than 40 eV only keep DFT's energies, and are marked so. A level's make-up is Löwdin's, in the free atoms' orbitals.", "dipole_and_polarisability": "ωB97M-V without its VV10 term, in PySCF, with all electrons in x2c-TZVPPall and diffuse functions. The polarisability is the electronic part alone, from the dipole in small static fields."}, "checks_against_measurements": ["On 1 measured peak cross section of a transition metal's compound, BEB on Hartree–Fock's levels is off by 0.30 Å² (2.0%), but that is too few to judge. BEB on G₀W₀'s levels is off by 9.7%.", "The rates, and the cross sections away from the peak, aren't checked.", "On 23 measured first photoelectron bands of transition metals' compounds (mostly closed shells), G₀W₀ is off by a mean of 0.25 eV (2.6%) and at most 0.7 eV, which passes the limit of 5% that was set beforehand. Their deeper levels aren't checked.", "On 16 measured polarisabilities (of hydrides, halides, three metallocenes and OsO4), ωB97M-V is off by a mean of 0.31 Å³ (3.6%), which passes the limit of 6% that was set beforehand, as do its trends. It had no case like this one, so this counts as unchecked."], "vertical_ionisation_energy_eV": {"ωB97M-V": 7.86, "PBE0-D3(BJ)": 7.5, "r²SCAN-D4": 7.3, "B2GP-PLYP-D3(BJ)": 7.66, "CCSD(T)": 7.83}, "Hartree–Fock_orbitals_[binding_eV,kinetic_eV,electrons]": [[8.6, 31.2, 2, "moved to the ionisation energy"], [8.9, 29.4, 2], [12.4, 54.9, 4], [12.9, 27.6, 4], [13.7, 30.9, 4], [15.5, 26.3, 2], [15.8, 26.1, 2], [16.2, 24.2, 2], [16.2, 26.6, 2], [16.9, 50.4, 2], [22.0, 32.8, 4], [27.2, 34.7, 4], [32.5, 61.6, 2], [34.7, 35.7, 4], [36.2, 47.6, 2], [59.8, 24.3, 2], [304.8, 435.9, 8], [557.8, 794.4, 2]], "BEB_cross_section_Å²": {"8 eV": 0.0326, "10 eV": 0.733, "12 eV": 1.56, "15 eV": 3.33, "20 eV": 7.14, "30 eV": 12.5, "50 eV": 16.9, "70 eV": 17.9, "100 eV": 17.4, "200 eV": 13.8, "500 eV": 8.08, "1000 eV": 4.9}, "its_peak": {"eV": 74, "Å²": 17.9}, "BEB_rate_coefficient_for_Maxwellian_electrons_m³_per_s": {"kT = 2 eV": {"value": 8.6e-16, "with_the_methods'_highest_and_lowest_ionisation_energies": [8.6e-16, 1.1e-15]}, "kT = 3 eV": {"value": 5.2e-15, "with_the_methods'_highest_and_lowest_ionisation_energies": [5.2e-15, 6.1e-15]}, "kT = 5 eV": {"value": 2.8e-14, "with_the_methods'_highest_and_lowest_ionisation_energies": [2.8e-14, 3.1e-14]}, "kT = 10 eV": {"value": 1.3e-13, "with_the_methods'_highest_and_lowest_ionisation_energies": [1.3e-13, 1.4e-13]}}, "on_G₀W₀'s_levels": {"G₀W₀_levels_[binding_eV,kinetic_eV,electrons,make-up]": [[7.9, 32.3, 2, "68% C 2p"], [8.2, 30.1, 2, "70% C 2p"], [10.9, 55.7, 4, "90% O 2p"], [12.2, 27.9, 4, "52% C 2p, 46% H 1s"], [12.8, 31.6, 4, "72% C 2p, 24% H 1s"], [14.5, 27.0, 2, "62% C 2p, 31% H 1s"], [14.8, 29.9, 2, "52% C 2p, 30% H 1s"], [15.2, 24.7, 2, "63% C 2p, 32% H 1s"], [15.2, 36.4, 2, "42% C 2p, 26% H 1s"], [15.5, 39.5, 2, "35% O 2p, 29% C 2p"], [19.5, 33.7, 4, "38% C 2s, 35% H 1s"], [23.8, 35.5, 4, "57% C 2s, 30% H 1s"], [28.4, 70.7, 2, "62% O 2s"], [31.4, 35.7, 4, "96% Y 4p"], [32.1, 39.0, 2, "82% Y 4p"], [52.9, 24.4, 2, "96% Y 4s", "DFT's"], [279.0, 435.5, 8, "99% C 1s", "DFT's"], [521.5, 793.8, 2, "100% O 1s", "DFT's"]], "BEB_cross_section_Å²": {"8 eV": 0.0321, "10 eV": 0.915, "12 eV": 1.94, "15 eV": 4.29, "20 eV": 8.73, "30 eV": 14.7, "50 eV": 19.4, "70 eV": 20.2, "100 eV": 19.5, "200 eV": 15.3, "500 eV": 8.92, "1000 eV": 5.39}, "its_peak": {"eV": 71, "Å²": 20.2}, "BEB_rate_coefficient_for_Maxwellian_electrons_m³_per_s": {"kT = 2 eV": 1.1e-15, "kT = 3 eV": 6.6e-15, "kT = 5 eV": 3.5e-14, "kT = 10 eV": 1.6e-13}, "agreement": "Its first level, at 7.86 eV, is within 1% of ωB97M-V's vertical ionisation energy. Its peak is 13% above that on Hartree–Fock's levels, and its rate at kT = 3 eV is 26% above theirs."}, "in_ωB97M-V": {"dipole_moment_D": 1.93, "mean_polarisability_Å³": 14.4}, "atoms_in_ωB97X-D3(BJ)_Å": "Y 0.000 0.000 0.000; C -0.641 1.903 1.847; C 0.232 2.238 0.631; H -1.288 0.976 1.720; H -0.040 1.687 2.746; H -1.397 2.656 2.126; H 1.172 2.716 0.944; H -0.296 2.928 -0.052; C -2.333 -1.043 -0.956; C -1.297 -0.417 -1.898; H -2.237 -2.139 -0.899; H -2.251 -0.703 0.126; H -3.390 -0.813 -1.174; H -1.034 -1.113 -2.709; H -1.691 0.510 -2.353; O 1.368 -1.369 0.610; H 2.071 -1.978 0.824", "run_times": ["ωB97X-D3(BJ) relaxations of a neutral species, with its vibrations, and its single points in four functionals and with spin–orbit coupling, and its ions at that structure, its Hartree–Fock orbitals and its dipole in small fields, in PySCF (17 atoms): 749 s on 8 vCPUs (Intel Xeon).", "ωB97X-D3(BJ) single points of a neutral and its cation, with the neutral's Hartree–Fock orbitals and G0W0 levels, in PySCF (17 atoms): 119 s on 8 vCPUs (AMD EPYC)."]}